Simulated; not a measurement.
{"formula": "NbRh", "space_group": "Pmma", "property": "pair of antisites", "of": {"defect": "Nb and Rh on each other's sites", "charge": 0}, "method": {"name": "r²SCAN supercell, relaxed in a fixed cell", "program": "dft", "known_error": "It wasn't checked against measurement; in our tests larger cells changed it by up to 0.52 eV, and may change it by more where the two atoms aren't neighbours or leave their sites."}, "notes": ["Two nearby atoms of unlike elements, from among Nb and Rh, were exchanged in a supercell of 72 atoms that repeats every 9.7 Å, and all atoms were relaxed in the fixed cell.", "An element's sites are numbered in the order in which the structure lists them."], "caution": "The crystal's structure or ground state is in some doubt; see the notes after the results.", "values": {"energy_to_exchange_two_nearby_atoms_eV": 0.89}, "structure": {"cell": {"a": 13.673, "b": 2.845, "c": 4.826}, "sites": [["Nb", "2e", 0.25, 0, 0.047], ["Nb", "4i", 0.0846, 0, 0.6708], ["Rh", "2f", 0.25, 0.5, 0.5347], ["Rh", "4j", 0.0827, 0.5, 0.1728]], "relaxed_in": "r²SCAN", "starting_structure": "a calculated one from the Materials Project"}, "ground_state": {"method": "r²SCAN", "program": "dft", "energy_above_hull_meV_per_atom": 5, "magnetic_order": "none"}, "notes_on_the_results": {"notes": ["The cheapest pair is Nb2–Rh1 (2.75 Å), whose exchange takes 0.89 eV.", "The mean distance to the atoms that were nearest to each site goes from 2.81 to 2.76 Å with Rh on Nb2's site (5 Nb and 7 Rh) and from 2.80 to 2.87 Å with Nb on Rh1's site (7 Nb and 5 Rh, which end at 2.72 to 3.07 Å). The only distance that shortens by 0.4 Å or more, to under 3.6 Å, is Nb–Rh, from 3.84 to 3.38 Å.", "The final run's finer k-points lowered the swap's energy by 0.13 eV, which is included. One Nb lies 6.4 Å away, about as far as the supercell reaches, yet its bond to one Nb, which is 4.9 Å from the defect, goes from 2.90 to 2.79 Å. So the distortion may be that of the defect and its copies together, and a lone one's may differ. A learned potential (PET-OMat) gave DFT its first guesses, and found no other low minimum by pushing the atoms around this pair, leaving aside any in which it goes back. Also relaxed: Nb1–Rh2 (2.76 Å), 0.20 eV higher; Nb1–Rh1 (2.85 Å), 0.24 eV higher; Nb2–Rh2 (2.79 Å), 0.25 eV higher; Nb2–Rh2 (2.81 Å), 0.28 eV higher; Nb1–Rh1 (2.75 Å), 0.36 eV higher. That comparison is only on the relaxation's coarser k-points.", "The remaining notes are on the crystal's structure and ground state.", "Another structure of this formula, a measured one (COD 2310202) in space group P4/mmm, lies 5 meV per atom below the crystal."]}, "run_times": {"this_property": ["The learned potential PET-OMat, relaxations of a supercell with an antisite pair (72 atoms, 6 defect positions): 52 s on 16 vCPUs (AMD EPYC).", "r²SCAN relaxation in a fixed cell, 7 runs (72 atoms, 18 k-points): from 2.2 min to 4.0 min (both of those: 6 steps) on 16 vCPUs (Intel Xeon), summing to 19 min.", "r²SCAN single point, 14 runs: from 21 s (12 atoms, 864 k-points) to 11 min (72 atoms, 144 k-points) on 16 vCPUs (Intel Xeon), summing to 71 min.", "r²SCAN single point (12 atoms, 108 k-points): 19 s on 4 vCPUs (Intel Xeon).", "Together these used 24 vCPU-hours.", "Its runs, timed or not, include those on the perfect crystal."]}}